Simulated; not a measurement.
{"formula": "Cs2LiAlH6", "space_group": "P-3m1", "property": "refractive index and optical absorption", "method": {"name": "r²SCAN by independent particles, moved to HSE06's gap, without excitons, local fields, phonons or spin–orbit coupling", "program": "dft", "known_error": "In our tests on 54 crystals with direct gaps over 1.2 eV, it missed the refractive index measured below the gap by 3% on average, while Abbe numbers were about a quarter too high, and absorption near the edge was often only half the measured."}, "notes": ["The onsets share the error of HSE06's gap. In our tests on 150 semiconductors to which it gave 1 to 4 eV, HSE06 missed the measured gap by 0.3 eV on average, and was up to about 1 eV too narrow in ionic ones.", "The remaining notes are on the crystal's structure and ground state.", "The gap in r²SCAN is typically 20 to 30% too narrow, by our tests."], "values": {"refractive_index_at_long_wavelengths": 1.78, "electronic_permittivity": 3.15, "refractive_index_at_589_nm": 1.82, "birefringence_at_long_wavelengths": 0.004, "birefringence_at_589_nm": 0.004, "abbe_number": 25, "onset_of_direct_absorption_at_1_per_μm_eV": 4.73, "onset_above_band_gap_eV": 0.99, "onset_of_direct_absorption_at_10_per_μm_eV": 5.14, "direct_absorption_at_589_nm_per_μm": 0, "efficiency_of_an_ideal_solar_cell_0.5_μm_thick_by_direct_absorption_percent": 0.0}, "structure": {"cell": {"a": 6.175, "c": 4.92}, "sites": [["Cs", "2d", "1/3", "2/3", 0.2458], ["Li", "1a", 0, 0, 0], ["Al", "1b", 0, 0, 0.5], ["H", "6i", 0.1311, 0.8689, 0.7175]], "relaxed_in": "r²SCAN", "starting_structure": "a calculated one, made by putting other elements into a structure from the Materials Project or the Crystallography Open Database and relaxing it with the learned potential PET-OMat"}, "ground_state": {"method": "r²SCAN", "program": "dft", "energy_above_hull_meV_per_atom": 0, "magnetic_order": "none"}, "notes_on_the_results": {"notes": ["Every transition is moved up by 0.45 eV, which makes the least direct gap 3.79 eV, as in HSE06. The band gap in HSE06 is 3.74 eV, and without phonons nothing is absorbed between the two.", "The transition across r²SCAN's least direct gap, at Γ, is forbidden or nearly so: its Kane energy 2|p|²/m is under 0.01 eV. The first transition at that point whose mean Kane energy is 1 eV or more lies 1.04 eV higher.", "Direct absorption that is under 1 per μm, but can still matter in a thick piece, begins at the least direct gap of 3.79 eV.", "The polarisations' onsets lie close together: their spread, from where one reaches 1 per μm to where all do, is 0.06 eV.", "Up to 11 eV, the mean ε₂, smoothed by 0.1 eV, has peaks of 3.6 at 5.7 eV, 5.1 at 7.3 eV and 2.6 at 8.8 eV."]}, "run_times": {"this_property": ["HSE06 single point with band energies (10 atoms, 36 k-points, bands at 2 k-points): 9 s on 16 vCPUs (AMD EPYC).", "r²SCAN single point with independent-particle optics (10 atoms, 150 k-points, 49 bands, k·p interpolation between the k-points): 20 s on 4 vCPUs (Intel Xeon).", "r²SCAN single point with independent-particle optics (10 atoms, 150 k-points, 1 k-point for the optics, 18 empty bands): 6 s on 4 vCPUs (Intel Xeon).", "Together these used 4.1 vCPU-minutes."]}}